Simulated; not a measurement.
{"property": "hyperfine couplings of a paramagnetic defect, as ESR and ENDOR would see them", "host": "germanium", "formula": "Ge", "defect": "N on a site of Ge next to a vacancy of Ge", "symbol": "N_Ge–v_Ge", "charge": -2, "spin_S": "1/2", "method": "Every coupling is calculated by DFT, and not measured, in the plane-wave PAW program VASP 6.6.1 (a patched build), with the tensors as in Szász, Hornos, Marsman and Gali (Phys. Rev. B 88, 075202). Each is under its method's name: the screened hybrid HSE06; DD-PBE0, an unscreened hybrid with a share of 1/ε∞ = 0.065 of exact exchange (with ε∞ from HSE06 in our DFT code); the meta-GGA r²SCAN; or the GGA PBEsol. With less exact exchange a trapped carrier tends to spread further. The cell has 216 sites, on the measured lattice (at 298 K, doi:10.1107/S0021889875010965), with one mean-value k-point, a cutoff of 400 eV and the PAW files Ge_GW and N. The starting structure and the spin came from an earlier search over sites, shapes and spins, in r²SCAN and HSE06 in our DFT code. HSE06 relaxed it at that spin, aiming at forces under 0.05 eV/Å. Each method was then made self-consistent at that one structure and spin, from HSE06's orbitals. To show the one k-point's error, which is probably smaller in the hybrids, PBEsol was also run on a 2×2×2 Monkhorst–Pack mesh. The contact term includes VASP's perturbative term for the core's polarisation at N, which VASP finds with a GGA's potential in every method. It leaves out the frozen core's polarisation at Ge. No quadrupole coupling is given for Ge, as the field gradient there depends too much on the PAW file or on spin–orbit coupling. The calculation is scalar-relativistic, with no spin–orbit coupling, and so has no g shift and no orbital term. It has no vibrations either. Nuclear spins, moments and abundances are from EasySpin's table, after Stone (IAEA INDC(NDS)-0658 and 0650).", "lab_check": "For nuclei other than transition-metal guests' own, the method passed its check against 73 measured couplings of 45 centres: HSE06's median error in a coupling's size was 7%, with 65 within 30%. DD-PBE0's was 7%, r²SCAN's 10% and PBEsol's 19%. HSE06's median error in 16 measured quadrupole couplings' sizes was 8%, and 58 of 71 centres had the point group of their source's model. Signs weren't checked, and many of the measured values were read from abstracts or from others' tables. Another 8 measured centres have no finished calculation.", "known_error": "In tests in HSE06 on a few centres, the largest coupling of the atom with the most spin changed by up to 7% in a cell twice as large (5 centres, in SiC, AlN, Si₃N₄ and HfO₂), by up to 3% with a higher cutoff and finer grids (9 centres), and by under 1% when relaxed further (10). In the first two of those tests, weaker couplings changed by up to 11% and 6%. All of those were at the Γ point. For five more centres in smaller cells of InGaZnO₄, In₂O₃ and ZnO, three of them at a mean-value point, the higher cutoff and finer grids changed none by over 4%. In narrower gaps the spin reaches further, and the errors are larger: for Se⁺ in Si, in PBEsol, 512 sites on a mesh changed the nearest Si's coupling by about 20%, and a weaker one by over a factor of two. Each PAW file was tested on a few small radicals or free ions, against all-electron X2C in PySCF in the same functional, with the coupling's operator by our own code. Each isotope below has VASP's error in a for the worst test with s-like spin, and for the worst with pure p or d spin, whose a comes from polarisation alone, where there was such a test. Those errors are percentages of the all-electron HSE06 value, and a positive one lies on the side away from zero. With p or d spin, much of r²SCAN's and PBEsol's difference from HSE06 in a is this error in the core's treatment, so b and the atoms' spins compare the functionals more fairly. The field gradients weren't tested in that way. Quadrupole couplings of B, Zn, Ga, Ge and In may be somewhat off. Searching 61 defects again, with three times the random moves, found a lower state at 7 of their 183 stable charges (4%).", "definitions": "Couplings are for H = S·A·I, with the state's whole spin S, and include the sign of the isotope's magnetic moment. The isotropic part a is the contact term. The axial part b is half of the dipolar principal value of largest size, so an axial tensor has a + 2b along its axis and a − b across it. At g = 2, 28.0 MHz splits a line by 1 mT. Vzz is the electric field gradient's principal value of largest size, and η is |Vxx − Vyy|/|Vzz|. In the methods other than HSE06, b and Vzz are from the principal values whose axes lie nearest to HSE06's. An atom's spin is the net spin, in electrons, of all the space that is nearer to it than to any other atom, so a vacancy's is shared among its neighbours. The parts by angular momentum are those within its PAW sphere, which misses much of a diffuse orbital and can take in some of a neighbour's. Places are in Å from the defect's middle. They and the axes are in the Cartesian frame of the primitive cell below. A small v is a vacancy.", "notes": ["In HSE06 14% of the net spin lies on the half of the cell's atoms that are furthest from the defect and from its main spins, so its couplings probably depend on the cell's size.", "In PBEsol on the mesh a level is partly filled, or a filled one lies above an empty one, so there the state isn't a gapped ground state at this spin.", "In PBEsol the largest coupling of the atom with the most spin differs between the one k-point and the mesh by 22% of the larger, so the other methods' values may be rough too."], "structure_in_HSE06": {"in_words": "One N lies 0.53 Å from a 4-fold site of Ge, with 3 Ge at 1.94 to 1.95 Å. A 4-fold site of Ge is empty, 2.98 Å from the N.", "atoms_as_element_x_y_z_spin": ["N 0.86 -0.86 -0.86 0.00", "Ge -0.54 -1.83 -1.81 0.00", "Ge 1.81 -1.82 0.54 0.00", "Ge 1.81 0.54 -1.81 0.00", "Ge -2.02 -0.22 2.02 0.01", "Ge -2.00 2.12 -0.21 0.17", "Ge 0.21 2.12 2.01 0.17"]}, "spin_on_all_atoms_by_element": {"HSE06": {"Ge": 1.0, "N": 0.0}, "DD-PBE0": {"Ge": 0.99, "N": 0.01}, "r²SCAN": {"Ge": 0.99, "N": 0.01}, "PBEsol": {"Ge": 0.99, "N": 0.01}, "PBEsol on the mesh": {"Ge": 1.0, "N": 0.01}}, "isotopes": {"¹⁴N": {"I": "1", "γ/2π_MHz/T": 3.078, "Q_barn": 0.02044, "natural_abundance_percent": 99.632, "tests_on_radicals": {"with s-like spin": {"all_electron_a_in_HSE06_MHz": 127, "VASP's_error_percent": {"HSE06": 2, "r²SCAN": 13, "PBEsol": 5}}, "with pure p spin": {"all_electron_a_in_HSE06_MHz": 26.2, "VASP's_error_percent": {"HSE06": 6, "r²SCAN": 67, "PBEsol": 22}}, "VASP's_error_in_b_in_HSE06_percent": 3}}, "⁷³Ge": {"I": "9/2", "γ/2π_MHz/T": -1.49, "Q_barn": -0.19, "natural_abundance_percent": 7.73, "tests_on_radicals": {"with s-like spin": {"all_electron_a_in_HSE06_MHz": -209, "VASP's_error_percent": {"HSE06": 1, "r²SCAN": -2, "PBEsol": 1}}, "with pure p spin": {"all_electron_a_in_HSE06_MHz": -60.2, "VASP's_error_percent": {"HSE06": -3, "r²SCAN": -14, "PBEsol": 0}}, "VASP's_error_in_b_in_HSE06_percent": 1}}}, "about_the_shells": "No symmetry was imposed on the runs. The approximate point group has those of the crystal's operations that keep the nearby atoms within 0.07 Å (0.2 Å in a flexible network, if its bonds match), and the main spins and their couplings within 15%, in HSE06 or on a mesh if one was run. Spins and tensors are averaged over it, since the supercell and its k-point often have less symmetry than the defect. Where they split like nuclei by more than that, the group found is too low. A shell is the nuclei of one element that lie about as far from the defect's middle and whose principal values match within about 5% of the largest, by symmetry or by chance. Its values are their mean, and its place, neighbours and axis are those of one of them. Only the defect's own atoms, those with the most spin and the most strongly coupled are given, and none that lies nearly as close to the defect's image in the next cell. The values are for one frozen structure, whose spin can be gathered on fewer atoms than ESR finds. A real centre that hops or tunnels between like distortions shows their average, and one on another of the host's sites may differ.", "approximate_point_group": "Cs", "shells": [{"nucleus": "¹⁴N", "count": 1, "role": "the defect's own", "place_Å": "0.86 -0.86 -0.86", "from_the_nearest_atom_with_the_most_spin_Å": 4.18, "neighbours": "3 Ge at 1.94 to 1.95 Å", "spin_on_each_atom": {"HSE06": 0.004, "DD-PBE0": 0.005, "r²SCAN": 0.005, "PBEsol": 0.005, "PBEsol on the mesh": 0.005}, "spin_in_its_sphere_in_HSE06": {"p": 0.002}, "isotropic_a_MHz": {"HSE06": 0.13, "DD-PBE0": 0.14, "r²SCAN": 0.43, "PBEsol": 0.16, "PBEsol on the mesh": 0.23}, "core's_part_of_a_in_HSE06_MHz": -0.18, "axial_b_MHz": {"HSE06": 0.17, "DD-PBE0": 0.22, "r²SCAN": 0.21, "PBEsol": 0.26, "PBEsol on the mesh": 0.08}, "principal_values_in_HSE06_MHz": [0.47, -0.08, 0.0], "axis_of_b_in_HSE06": "0.71 0.00 0.71", "quadrupole_coupling_eQVzz/h_MHz": {"HSE06": -4.74, "DD-PBE0": -4.48, "r²SCAN": -4.57, "PBEsol": -4.25, "PBEsol on the mesh": -4.17}, "η_in_HSE06": 0.05}, {"nucleus": "⁷³Ge", "count": 2, "role": "the one with the most spin in HSE06", "place_Å": "0.21 2.12 2.01", "neighbours": "3 Ge at 2.48 to 2.53 Å", "spin_on_each_atom": {"HSE06": 0.173, "DD-PBE0": 0.141, "r²SCAN": 0.158, "PBEsol": 0.121, "PBEsol on the mesh": 0.099}, "spin_in_its_sphere_in_HSE06": {"s": 0.052, "p": 0.063}, "isotropic_a_MHz": {"HSE06": -193, "DD-PBE0": -152, "r²SCAN": -173, "PBEsol": -130, "PBEsol on the mesh": -102}, "axial_b_MHz": {"HSE06": -6.75, "DD-PBE0": -5.29, "r²SCAN": -6.31, "PBEsol": -4.35, "PBEsol on the mesh": -3.5}, "principal_values_in_HSE06_MHz": [-206, -187, -185], "axis_of_b_in_HSE06": "0.56 0.60 0.57"}, {"nucleus": "⁷³Ge", "count": 2, "place_Å": "1.82 0.92 3.55", "from_the_nearest_atom_with_the_most_spin_Å": 2.53, "neighbours": "4 Ge at 2.46 to 2.53 Å", "spin_on_each_atom": {"HSE06": 0.073, "DD-PBE0": 0.064, "r²SCAN": 0.069, "PBEsol": 0.057, "PBEsol on the mesh": 0.04}, "spin_in_its_sphere_in_HSE06": {"s": 0.009, "p": 0.033, "d": 0.002}, "isotropic_a_MHz": {"HSE06": -30.1, "DD-PBE0": -25.0, "r²SCAN": -29.6, "PBEsol": -22.7, "PBEsol on the mesh": -16.3}, "axial_b_MHz": {"HSE06": -3.63, "DD-PBE0": -3.14, "r²SCAN": -3.52, "PBEsol": -2.79, "PBEsol on the mesh": -1.85}, "principal_values_in_HSE06_MHz": [-37.3, -26.9, -26.0], "axis_of_b_in_HSE06": "0.63 -0.55 0.56"}, {"nucleus": "⁷³Ge", "count": 2, "place_Å": "3.32 2.25 5.03", "from_the_nearest_atom_with_the_most_spin_Å": 4.33, "neighbours": "4 Ge at 2.45 to 2.49 Å", "spin_on_each_atom": {"HSE06": 0.037, "DD-PBE0": 0.034, "r²SCAN": 0.036, "PBEsol": 0.031, "PBEsol on the mesh": 0.022}, "spin_in_its_sphere_in_HSE06": {"s": 0.003, "p": 0.019, "d": 0.001}, "isotropic_a_MHz": {"HSE06": -10.5, "DD-PBE0": -8.37, "r²SCAN": -11.0, "PBEsol": -7.62, "PBEsol on the mesh": -5.84}, "axial_b_MHz": {"HSE06": -2.11, "DD-PBE0": -1.93, "r²SCAN": -2.11, "PBEsol": -1.75, "PBEsol on the mesh": -1.16}, "principal_values_in_HSE06_MHz": [-14.7, -8.54, -8.2], "axis_of_b_in_HSE06": "0.61 0.49 0.62"}, {"nucleus": "⁷³Ge", "count": 2, "place_Å": "-0.95 -1.86 3.59", "from_the_nearest_atom_with_the_most_spin_Å": 4.44, "neighbours": "4 Ge at 2.46 to 2.50 Å", "spin_on_each_atom": {"HSE06": 0.014, "DD-PBE0": 0.015, "r²SCAN": 0.016, "PBEsol": 0.015, "PBEsol on the mesh": 0.022}, "spin_in_its_sphere_in_HSE06": {"s": 0.002, "p": 0.007}, "isotropic_a_MHz": {"HSE06": -7.75, "DD-PBE0": -6.87, "r²SCAN": -8.69, "PBEsol": -6.63, "PBEsol on the mesh": -7.03}, "axial_b_MHz": {"HSE06": -0.86, "DD-PBE0": -0.9, "r²SCAN": -0.95, "PBEsol": -0.89, "PBEsol on the mesh": -1.08}, "principal_values_in_HSE06_MHz": [-9.47, -6.91, -6.86], "axis_of_b_in_HSE06": "0.71 -0.44 0.55"}, {"nucleus": "⁷³Ge", "count": 2, "place_Å": "0.54 5.08 5.08", "from_the_nearest_atom_with_the_most_spin_Å": 4.28, "neighbours": "4 Ge at 2.45 to 2.47 Å", "spin_on_each_atom": {"HSE06": 0.021, "DD-PBE0": 0.021, "r²SCAN": 0.021, "PBEsol": 0.02, "PBEsol on the mesh": 0.016}, "spin_in_its_sphere_in_HSE06": {"s": 0.002, "p": 0.011}, "isotropic_a_MHz": {"HSE06": -5.52, "DD-PBE0": -4.85, "r²SCAN": -5.89, "PBEsol": -4.74, "PBEsol on the mesh": -3.89}, "axial_b_MHz": {"HSE06": -1.25, "DD-PBE0": -1.24, "r²SCAN": -1.29, "PBEsol": -1.2, "PBEsol on the mesh": -0.91}, "principal_values_in_HSE06_MHz": [-8.03, -4.33, -4.21], "axis_of_b_in_HSE06": "0.60 0.48 0.64"}, {"nucleus": "⁷³Ge", "count": 2, "place_Å": "3.35 5.07 2.25", "from_the_nearest_atom_with_the_most_spin_Å": 4.32, "neighbours": "4 Ge at 2.45 to 2.47 Å", "spin_on_each_atom": {"HSE06": 0.016, "DD-PBE0": 0.016, "r²SCAN": 0.016, "PBEsol": 0.015, "PBEsol on the mesh": 0.015}, "spin_in_its_sphere_in_HSE06": {"s": 0.002, "p": 0.009}, "isotropic_a_MHz": {"HSE06": -4.59, "DD-PBE0": -4.22, "r²SCAN": -4.86, "PBEsol": -4.11, "PBEsol on the mesh": -3.3}, "axial_b_MHz": {"HSE06": -0.99, "DD-PBE0": -0.96, "r²SCAN": -1.0, "PBEsol": -0.9, "PBEsol on the mesh": -0.86}, "principal_values_in_HSE06_MHz": [-6.57, -3.64, -3.55], "axis_of_b_in_HSE06": "0.59 0.50 0.64"}], "agreement_between_methods": {"about": "Each is against HSE06. The overlap is 1 − Σ|s − s′|/Σ(|s| + |s′|) over all atoms, and is 1 where their spins are the same. The counts and the mean are over the shells above that have a principal value of 5 MHz or more in HSE06, and the mean is of the changes' sizes, in the principal value whose axis lies nearest to that of HSE06's largest.", "DD-PBE0": {"overlap_of_the_atoms'_spins": 0.91, "shells_with_the_same_sign_of_a": "6 of 6", "same_strongest_shell": true, "mean_change_in_the_largest_principal_value_percent": 13}, "r²SCAN": {"overlap_of_the_atoms'_spins": 0.94, "shells_with_the_same_sign_of_a": "6 of 6", "same_strongest_shell": true, "mean_change_in_the_largest_principal_value_percent": 6}, "PBEsol": {"overlap_of_the_atoms'_spins": 0.84, "shells_with_the_same_sign_of_a": "6 of 6", "same_strongest_shell": true, "mean_change_in_the_largest_principal_value_percent": 19}}, "host_crystal": {"space_group": "Fd-3m", "primitive_cell_Å": ["0.0000 2.8289 -2.8289", "-2.8285 -2.8288 0.0000", "0.0000 2.8289 2.8289"], "supercell_matrix": [[3, 6, 3], [3, 0, 3], [3, 0, -3]], "nearest_image_Å": 17}, "run_times": ["a rough start in PBEsol or PBEsol+U, an HSE06 relaxation, and the couplings in HSE06 and then in the three other methods, and in PBEsol on a mesh, in VASP (215 atoms): 14,224 s on 32 vCPUs (Intel Xeon)."]}